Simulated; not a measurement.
{"formula": "Pb5V3O12Cl", "space_group": "P6_3/m", "property": "relaxed structure and formation energy", "method": {"name": "r²SCAN", "program": "dft", "known_error": "On oxides and halides in our tests, it missed measured formation enthalpies by 0.07 eV per atom and volumes by 1% on average. Its competing phases and elements may have used any of our builds. Put on one zero, their energies agreed within 0.13 meV per atom in nine of ten, but about one magnetic run in fifty ended in another state."}, "notes": ["The values with spin–orbit coupling rest on a further run, with no atom moved. All the others leave it out. In our tests on four compounds of Pb, formation energies lay 0.12 eV per atom below measured enthalpies on average without the coupling, and 0.03 below with it.", "The hull is built from a list of measured and predicted phases of these elements, in the same method. Most of those were relaxed by a learned potential and then loosely by DFT, which in a few left the potential's cell as it was.", "In our tests the cohesive energies of 22 transition metals missed by 0.4 eV per atom on average, and a compound carries its elements' errors in proportion.", "Without spin–orbit coupling, which lowers free atoms of Tl, Pb, Bi and Po, the cohesive energy is too high.", "A label such as Pb1 counts that element's sites, in the structure's order.", "The formation energy is relative to fcc Pb, bcc V, O₂ molecules and Cl₂ molecules.", "Our list of phases has no other structure of this formula, so none was compared.", "In our tests on thirteen oxides of pentavalent V, the gap in r²SCAN was from 13% narrower than the measured one to 30% wider, and more often wider.", "With spin–orbit coupling a gap in r²SCAN is usually too narrow, so it needn't be nearer the real one than the gap without."], "caution": "Some of these results are doubtful; see the notes after them.", "structure": {"cell": {"a": 10.443, "c": 7.264}, "sites": [["Pb", "4f", "1/3", "2/3", 0.0091], ["Pb", "6h", 0.2613, 0.0256, 0.25], ["V", "6h", 0.4132, 0.3858, 0.25], ["O", "6h", 0.1602, 0.656, 0.25], ["O", "6h", 0.5176, 0.1224, 0.25], ["O", "12i", 0.0877, 0.3591, 0.5634], ["Cl", "2b", 0, 0, 0]], "relaxed_in": "r²SCAN", "before_relaxation": {"source": "a measured one from the Crystallography Open Database", "space_group": "P6_3/m", "cell": {"a": 10.317, "c": 7.338}, "sites": [["Pb", "4f", "1/3", "2/3", 0.0077], ["Pb", "6h", 0.2548, 0.0121, 0.25], ["V", "6h", 0.4097, 0.384, 0.25], ["O", "6h", 0.164, 0.667, 0.25], ["O", "6h", 0.515, 0.114, 0.25], ["O", "12i", 0.09, 0.359, 0.565], ["Cl", "2b", 0, 0, 0]]}}, "values": {"formation_energy_eV_per_atom": -2.058, "energy_above_hull_meV_per_atom": 0, "cohesive_energy_eV_per_atom": 5.08, "band_gap_eV": 3.02, "gap_is_direct": false, "least_direct_gap_eV": 3.22, "density_g_per_cm3": 6.86, "volume_Å3_per_atom": 16.33, "magnetic_order": "none", "formation_energy_with_spin_orbit_eV_per_atom": -1.975, "band_gap_with_spin_orbit_eV": 2.86, "least_direct_gap_with_spin_orbit_eV": 3.08, "dimensions_of_bonding": 3, "is_polar": false, "nearest_neighbours_Å": {"V–O": 1.71, "Pb–O": 2.34, "Pb–Cl": 3.18}, "neighbours": {"Pb1": "9 O (3 at 2.48, 3 at 2.72 and 3 at 2.99 Å)", "Pb2": "5 O (1 at 2.34, 2 at 2.59 and 2 at 2.62 Å) and 2 Cl at 3.18 Å", "V": "4 O (2 at 1.71, 1 at 1.72 and 1 at 1.73 Å) [VO₄ tetrahedron, angles 105 to 113°]", "O1": "1 V at 1.72 Å and 2 Pb at 2.48 Å", "O2": "1 V at 1.73 Å and 3 Pb (1 at 2.34 and 2 at 2.72 Å)", "O3": "1 V at 1.71 Å and 3 Pb (1 at 2.59, 1 at 2.62 and 1 at 2.99 Å)", "Cl": "6 Pb at 3.18 Å"}, "shortest_distances_of_other_pairs_Å": {"Pb–V": 3.27, "Pb–Pb": 3.5}, "lowest_mixture_of_other_formulas": [{"formula": "Pb3V2O8", "space_group": "C2", "share_of_atoms": 0.619, "formation_energy_eV_per_atom": -2.076, "structure_is_from": "the Materials Project"}, {"formula": "Pb2VO4Cl", "space_group": "Pbcm", "share_of_atoms": 0.381, "formation_energy_eV_per_atom": -1.969, "structure_is_by_analogy": true}], "energy_above_that_mixture_meV_per_atom": -23}, "measured": ["Measured at an unlisted temperature: a = 10.317 Å and c = 7.338 Å (Dai and Hughes, The Canadian Mineralogist 27, 189, 1989; COD 9004200). The relaxed volume is 1.4% larger. In the measured cell, the relaxed fractional coordinates put every atom within 0.13 Å of its measured place.", "Measured: band gap 2.99 eV (powder, diffuse reflectance).", "Measured: density 6.8 g/cm³ (vanadinite).", "Measured: density 6.93 g/cm³ (apatite, calculated from unit cell).", "Measured: volume 15.98 Å³/atom (diffraction).", "Measured: volume 16.11 Å³/atom (diffraction)."], "notes_on_the_results": {"notes": ["DFT reaches this structure both by itself and after a learned potential has taken the relaxation's first steps. No distortion of lower symmetry was looked for, except any that an order of spins or orbitals brings, so the crystal may be unstable against one.", "Through its 9 O, Pb1 shares faces with 2 Pb, edges with 3 Pb and 3 V, and corners with 3 Pb and 3 V. Through its 5 O and 2 Cl, Pb2 shares edges with 8 Pb and 1 V, and corners with 4 Pb and 3 V. Through its 4 O, V shares edges with 3 Pb, and corners with 5 Pb.", "The relaxed crystal is itself among the listed phases, one from the Materials Project, and the Materials Project or the COD lists a sample in its space group.", "No moments survive from a start with parallel spins.", "The band gap is indirect, from a point near k = (0, 0, 0.4) to M. The least direct gap lies at a point near k = (0, 0, 0.28). Here k is in the reciprocal axes of the conventional cell.", "Its band edges weren't searched for again with spin–orbit coupling, so its gap with that may be too wide."]}, "run_times": {"relaxation_and_ground_state": ["The learned potential PET-OMat, first guess at the structure, which DFT may not use (42 atoms): 11 s on 4 vCPUs (AMD EPYC).", "r²SCAN single point, 2 runs (42 atoms, spin-polarised): 15 s (3×3×3 k-mesh) and 21 s (36 k-points) on 16 vCPUs (AMD EPYC).", "r²SCAN single point (42 atoms, 12 k-points): 18 s on 4 vCPUs (AMD EPYC).", "r²SCAN relaxation, 4 runs (42 atoms): from 9 s (12 k-points, 3 steps) to 40 s (36 k-points, 9 steps) on 16 vCPUs (AMD EPYC), summing to 80 s.", "r²SCAN single point with band energies, 2 runs (42 atoms, 36 k-points): 15 s (bands at 14 k-points) and 20 s (bands at 29 k-points) on 16 vCPUs (AMD EPYC).", "r²SCAN+SOC single point with band energies (42 atoms, 12 k-points, bands at 12 k-points): 38 s on 16 vCPUs (AMD EPYC).", "Together these used 52 vCPU-minutes."]}}